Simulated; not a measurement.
{"formula": "HgBrCl", "space_group": "P2_1/m", "property": "band gap", "method": {"name": "HSE06, without phonons or spin–orbit coupling, but for the values that name the coupling", "program": "dft", "known_error": ""}, "notes": ["The change that spin–orbit coupling makes to the gap is from HSE06 made self-consistent with it.", "Coordinates of k are in the reciprocal axes of the conventional cell."], "values": {"band_gap_eV": 3.36, "gap_type": "indirect", "valence_top_at": "zone-boundary point k = (0, 0, 0.5)", "conduction_bottom_at": "Γ", "least_direct_gap_eV": 3.57, "least_direct_gap_at": "Γ", "band_gap_with_spin_orbit_eV": 3.31, "least_direct_gap_with_spin_orbit_eV": 3.48}, "structure": {"cell": {"a": 6.159, "b": 4.412, "c": 6.662, "beta": 99.36}, "sites": [["Hg", "2e", 0.0066, 0.25, 0.2492], ["Br", "2e", 0.2697, 0.25, 0.5745], ["Cl", "2e", 0.7554, 0.25, 0.9369]], "relaxed_in": "r²SCAN+rVV10", "starting_structure": "a calculated one from the Open Quantum Materials Database"}, "ground_state": {"method": "r²SCAN+rVV10", "program": "dft", "energy_above_hull_meV_per_atom": 6, "band_gap_eV": 2.58, "band_gap_with_spin_orbit_eV": 2.53, "magnetic_order": "none"}, "run_times": {"this_property": ["HSE06 single point with band energies (6 atoms, 54 k-points, bands at 7 k-points): 15 s on 16 vCPUs (Intel Xeon).", "HSE06 single point (6 atoms, 24 k-points): 4 s on 16 vCPUs (AMD EPYC).", "HSE06+SOC single point (6 atoms, 24 k-points): 41 s on 16 vCPUs (Intel Xeon).", "Together these used 16 vCPU-minutes."]}}